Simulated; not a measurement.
{"formula": "Ti2NiCu", "space_group": "Pmm2", "property": "a calculation that gave no result", "of": {"calculation": "magnetocrystalline anisotropy", "settings": {"functional": "r2SCAN", "self-consistent": false}}, "method": {"name": "magnetocrystalline anisotropy, for the crystal as relaxed in r²SCAN", "program": "dft"}, "caution": "The crystal's structure or ground state is in some doubt; see the notes after the results.", "structure": {"cell": {"a": 2.738, "b": 4.306, "c": 4.636}, "sites": [["Ti", "1a", 0, 0, 0], ["Ti", "1b", 0, 0.5, 0.4221], ["Ni", "1c", 0.5, 0, 0.5337], ["Cu", "1d", 0.5, 0.5, 0.8889]], "relaxed_in": "r²SCAN", "starting_structure": "a calculated one from the Materials Project"}, "ground_state": {"method": "r²SCAN", "program": "dft", "energy_above_hull_meV_per_atom": 50, "magnetic_order": "antiferromagnetic", "kind_of_order_is_decided_in_this_method": false}, "notes_on_the_results": {"notes": ["The anisotropy is not settled, since the spins' response to spin–orbit coupling could not be solved.", "The remaining notes are on the crystal's structure and ground state.", "Learned potentials relaxed some other structures of this formula and put them higher, and DFT didn't calculate them, so one may still be lower.", "The magnetic order is undecided, since the lowest states are too close to rank with confidence. DFT often gives a metal weak moments that the real one lacks, so this one's may not be real."]}, "run_times": {"this_calculation": ["r²SCAN single point with force-theorem magnetic anisotropy, stopped by an error (8 atoms, 392 k-points, spin-polarised): 42 s on 16 vCPUs (AMD EPYC)."]}}